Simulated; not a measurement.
{"material": "Pnma TiSi(110) on R-3m Bi(01-12)", "family": "joints between two conductors", "design": {"substrate": "Bi", "film": "TiSi", "fit": 1}, "method": "One abrupt interface between two stoichiometric slabs in vacuum, at 0 K, with the film strained to the substrate. Indices are on the axes of each space group's standard setting. Each crystal was relaxed beforehand in r²SCAN+rVV10 in VASP. The learned potential PET-MAD ranked its faces and endings, and with D3 chose the arrangement, and but for magnetic metals and some other magnets set the film's thinning and inner displacements and each slab's far face, which DFT holds as they are. r²SCAN+rVV10 in our DFT code (PAW, 480 eV, dipole correction) relaxed up to 6 Å on each side of the interface, and the same atoms of each slab alone, for up to three pairs of endings. The values are those of the pair with the highest work of separation less the cost of its two cuts, which is the potential's less what the bare slabs gain in DFT.", "check_against_measurements": {"summary": "The works were compared with published values for 30 pairs. The 6 pairs of solid elements, whose values rest on estimated surface energies, were 0.27 J/m² off (root mean square), but the 24 of a metal on a carbide, nitride or boride, mostly measured as liquid drops and then raised by 28% (the median by which the solid metals' calculated surface energies exceed their liquids' measured surface tensions), were 1.3 J/m² too high on average, and their differences hardly beat predicting none (1.15 against 1.26 J/m²). The work functions of 41 faces, nearly all of elements, were 0.31 eV off, and 0.11 eV too low on average. Works between other compounds, and the distance, are unchecked. About a fifth of the library was added after this comparison: most of its magnets, ordered alloys and semimetals, every crystal of over 24 atoms, and those with Pr, Nd or a noble gas.", "properties": {"work of separation": {"bar": "missed, with an error in a change of 1.18 J/m², against a bar of 0.45 and 1.44 for predicting no change", "least_change_taken_as_resolved": "1.45 J/m²"}, "contact potential": {"bar": "missed, with an error in a change of 0.41 eV, against a bar of 0.30 and 0.82 for predicting no change", "least_change_taken_as_resolved": "0.45 eV"}}}, "warnings": ["So thin a slab of Bi(01-12) tends to pair its four planes into two bilayers, and then lacks the bulk's interior.", "Nothing tests how far the two crystals would react in time, or whether this interface could be grown. Other faces, endings or oxygen contents can give very different values."], "caution": "Some of these results are doubtful; see the notes after them.", "substrate": {"formula": "Bi", "space_group": "R-3m", "lattice_lengths_A": [4.524, 4.524, 12.052], "face": "(01-12)", "cells_in_the_ending": 1, "outer_planes_before_relaxing": "Bi₂, Bi₂ at 3.4 Å", "bare_work_function_eV": 4.09}, "film": {"formula": "TiSi", "space_group": "Pnma", "lattice_lengths_A": [6.5, 3.627, 4.988], "face": "(110)", "cells_in_the_ending": 1, "outer_planes_before_relaxing": "Si, Ti at 0.4 Å, Ti at 0.9 Å, Si₂ at 1.4 Å (the cut goes through a plane of Si₂, and leaves it partly filled, with Si)", "on_the_relaxed_bare_face": "each element's outermost atom lies at a depth of 0.0 Å for Si and 0.7 Å for Ti", "note": "The lattice lengths are the unstrained crystal's, and the bare levels the strained film's.", "bare_work_function_eV": 4.37}, "fit": "3 cells of TiSi(110) on 5 of Bi(01-12), with [001] along [01-1-1], in 108.4 Å² and 136 atoms; the film is strained by +1.3% and −3.9% in the plane and +0.9% along its normal", "values": {"work_of_separation_J_per_m2": 1.18, "shortest_distance_across_A": 2.72, "contact_potential_eV": 0.28}, "standard_errors": {"work_of_separation_J_per_m2": 0.04, "contact_potential_eV": 0.17, "shortest_distance_across_A": 0.03}, "definitions": {"work_of_separation_J_per_m2": "The energy to part the interface into two relaxed slabs, with the film still strained.", "shortest_distance_across_A": "The shortest distance between an atom of the substrate and one of the film.", "contact_potential_eV": "The film's work function less the substrate's, on the bare faces that join.", "standard_errors": "Rough allowances for tied endings, a field in a slab, charge in r²SCAN's bands or a semimetal's gap on the k-mesh. They aren't statistical, and leave out the method's own error."}, "search": ["the learned potential PET-MAD, with D3's dispersion, relaxed 32 placings of 2 pairs of endings, and has a work of separation of 1.23 J/m² for this one", "Bi ends, before relaxing and in one cell of its face, in Bi₂, Bi₂ at 3.4 Å", "TiSi ends, before relaxing and in one cell of its face, in Si, Ti at 0.4 Å, Ti at 0.9 Å, Si₂ at 1.4 Å (the cut goes through a plane of Si₂, and leaves it partly filled, with Si)"], "other_endings": ["in the same DFT with TiSi ending in Ti, Si₂ at 0.6 Å, Ti at 1.1 Å, Ti at 1.6 Å, which ranks 0.03 J/m² behind: contact potential −0.03 eV and work of separation 1.11 J/m², with a bare work function of 4.06 eV for TiSi and Si–Bi nearest across (its joined cell's furthest atom, of Bi, moved 1.07 Å)", "another pair of endings ties with the first, in this ranking or in the potential's alone, so its values could have come first"], "bonding": "shortest distance across 2.72 Å (Si–Bi, the film's atom first); contacts within 1.17 times their covalent radii and 0.7 Å of both atoms' shortest: Si–Bi 4.6 per nm² at 2.72–3.00 Å, Ti–Bi 15.7 per nm² at 2.83–3.53 Å", "structure": {"cell_A": [[0.0, 4.792, 0.0], [-22.618, 0.0, 0.0], [0.0, 0.0, 38.4]], "symbols": "Bi Bi Bi Bi Bi Bi Bi Bi Bi Bi Bi Bi Bi Bi Bi Bi Bi Bi Bi Bi Bi Bi Bi Bi Bi Bi Bi Bi Bi Bi Bi Bi Bi Bi Bi Bi Bi Bi Bi Bi Si Ti Ti Si Si Ti Ti Si Si Ti Ti Si Si Ti Ti Si Si Ti Ti Si Si Ti Ti Si Si Ti Ti Si Si Ti Ti Si Si Ti Ti Si Si Ti Ti Si Si Ti Ti Si Si Ti Ti Si Si Ti Ti Si Si Ti Ti Si Si Ti Ti Si Si Ti Ti Si Si Ti Ti Si Si Ti Ti Si Si Ti Ti Si Si Ti Ti Si Si Ti Ti Si Si Ti Ti Si Si Ti Ti Si Si Ti Ti Si", "substrate_atoms": 40, "positions_from_the_learned_potential_A": [[-18.1, 3.03, 7.18], [-15.84, 0.26, 7.24], [-15.84, 0.55, 10.29], [-18.1, 2.61, 10.26], [-13.56, 2.88, 13.61], [-15.83, 0.08, 13.46], [-15.2, 1.16, 16.46], [-17.87, 2.8, 16.93], [-13.58, 3.03, 7.18], [-11.32, 0.26, 7.24], [-11.32, 0.55, 10.29], [-13.58, 2.61, 10.26], [-8.99, 3.03, 13.43], [-11.36, 0.17, 13.45], [-11.69, 0.82, 16.66], [-13.33, 3.2, 18.03], [-9.06, 3.03, 7.18], [-6.79, 0.26, 7.24], [-6.79, 0.55, 10.29], [-9.05, 2.61, 10.26], [-4.51, 3.0, 13.62], [-6.73, 0.26, 13.49], [-7.25, 0.98, 16.7], [-9.56, 3.08, 16.49], [-4.53, 3.03, 7.18], [-2.27, 0.26, 7.24], [-2.27, 0.55, 10.29], [-4.53, 2.61, 10.26], [-22.59, 2.99, 13.74], [-2.25, 0.19, 13.77], [-2.87, 1.47, 16.86], [-5.51, 3.35, 17.89], [-0.01, 3.03, 7.18], [-20.37, 0.26, 7.24], [-20.36, 0.55, 10.29], [-0.01, 2.61, 10.26], [-18.09, 2.87, 13.55], [-20.23, 0.19, 13.75], [-20.25, 0.35, 16.96], [-22.25, 2.75, 16.82], [-12.79, 2.33, 31.22], [-5.95, 4.71, 30.56], [-10.64, 3.48, 30.09], [-11.34, 1.05, 29.93], [-8.13, 3.43, 29.71], [-8.96, 1.08, 29.02], [-5.99, 2.31, 28.67], [-6.82, 4.77, 28.22], [-11.07, 2.36, 27.92], [-11.88, 4.7, 27.52], [-8.89, 3.44, 27.11], [-9.71, 0.95, 26.61], [-6.43, 3.36, 26.36], [-7.25, 1.05, 25.92], [-11.81, 2.31, 25.49], [-12.62, 4.78, 25.05], [-9.34, 2.38, 24.78], [-10.14, 4.7, 24.34], [-7.17, 3.45, 23.92], [-7.98, 0.97, 23.48], [-12.23, 3.36, 23.22], [-13.06, 1.04, 22.74], [-10.06, 2.31, 22.32], [-10.88, 4.78, 21.89], [-7.59, 2.37, 21.63], [-8.41, 4.7, 21.22], [-12.96, 3.44, 20.84], [-6.3, 0.98, 20.19], [-10.54, 3.42, 19.97], [-11.32, 1.09, 19.64], [-8.31, 2.39, 19.23], [-9.07, 0.04, 18.75], [-5.25, 2.33, 31.22], [-21.03, 4.71, 30.56], [-3.1, 3.48, 30.09], [-3.8, 1.05, 29.93], [-0.6, 3.43, 29.71], [-1.42, 1.08, 29.02], [-21.06, 2.31, 28.67], [-21.9, 4.77, 28.22], [-3.53, 2.36, 27.92], [-4.34, 4.7, 27.52], [-1.35, 3.44, 27.11], [-2.17, 0.95, 26.61], [-21.51, 3.36, 26.36], [-22.33, 1.05, 25.92], [-4.27, 2.31, 25.49], [-5.08, 4.78, 25.05], [-1.8, 2.38, 24.78], [-2.6, 4.7, 24.34], [-22.25, 3.45, 23.91], [-0.44, 0.97, 23.45], [-4.7, 3.36, 23.21], [-5.52, 1.05, 22.74], [-2.52, 2.31, 22.31], [-3.34, 4.78, 21.89], [-0.04, 2.38, 21.6], [-0.86, 4.71, 21.14], [-5.46, 3.44, 20.8], [-21.34, 1.04, 20.09], [-3.05, 3.42, 19.95], [-3.82, 1.06, 19.66], [-0.96, 2.25, 19.27], [-1.53, 4.67, 18.63], [-20.33, 2.33, 31.22], [-13.49, 4.71, 30.56], [-18.18, 3.48, 30.09], [-18.88, 1.05, 29.93], [-15.67, 3.43, 29.71], [-16.5, 1.08, 29.02], [-13.52, 2.31, 28.67], [-14.36, 4.77, 28.22], [-18.61, 2.36, 27.92], [-19.42, 4.7, 27.52], [-16.43, 3.44, 27.11], [-17.25, 0.95, 26.61], [-13.97, 3.36, 26.36], [-14.79, 1.05, 25.92], [-19.35, 2.31, 25.49], [-20.16, 4.78, 25.05], [-16.88, 2.38, 24.78], [-17.68, 4.7, 24.34], [-14.7, 3.44, 23.92], [-15.52, 0.96, 23.46], [-19.78, 3.36, 23.2], [-20.61, 1.04, 22.71], [-17.61, 2.31, 22.3], [-18.43, 4.78, 21.87], [-15.12, 2.36, 21.62], [-15.96, 4.68, 21.16], [-20.54, 3.47, 20.77], [-13.82, 0.96, 20.18], [-18.13, 3.42, 19.95], [-18.82, 1.07, 19.59], [-15.95, 2.27, 19.26], [-16.52, 4.68, 18.62]], "relaxed_positions_A": [[-18.1, 3.03, 7.18], [-15.84, 0.26, 7.24], [-15.84, 0.55, 10.29], [-18.1, 2.61, 10.26], [-13.53, 2.92, 13.5], [-15.8, 0.12, 13.48], [-15.08, 1.12, 16.57], [-17.85, 2.73, 16.96], [-13.58, 3.03, 7.18], [-11.32, 0.26, 7.24], [-11.32, 0.55, 10.29], [-13.58, 2.61, 10.26], [-8.99, 3.03, 13.34], [-11.33, 0.19, 13.45], [-11.54, 1.15, 16.76], [-13.35, 3.41, 17.97], [-9.06, 3.03, 7.18], [-6.79, 0.26, 7.24], [-6.79, 0.55, 10.29], [-9.05, 2.61, 10.26], [-4.49, 3.0, 13.53], [-6.73, 0.25, 13.48], [-7.19, 1.15, 16.73], [-9.35, 3.32, 16.46], [-4.53, 3.03, 7.18], [-2.27, 0.26, 7.24], [-2.27, 0.55, 10.29], [-4.53, 2.61, 10.26], [-22.59, 2.97, 13.7], [-2.25, 0.21, 13.64], [-2.87, 1.49, 16.91], [-5.38, 3.44, 17.93], [-0.01, 3.03, 7.18], [-20.37, 0.26, 7.24], [-20.36, 0.55, 10.29], [-0.01, 2.61, 10.26], [-18.04, 2.89, 13.55], [-20.25, 0.17, 13.73], [-20.22, 0.27, 16.99], [-22.21, 2.62, 16.85], [-12.85, 2.33, 31.29], [-6.02, 4.7, 30.62], [-10.7, 3.48, 30.15], [-11.41, 1.05, 30.0], [-8.2, 3.43, 29.78], [-9.02, 1.07, 29.08], [-6.05, 2.3, 28.73], [-6.89, 4.77, 28.28], [-11.13, 2.35, 27.98], [-11.95, 4.7, 27.58], [-8.95, 3.44, 27.17], [-9.78, 0.95, 26.68], [-6.5, 3.36, 26.43], [-7.31, 1.05, 25.98], [-11.88, 2.31, 25.56], [-12.69, 4.78, 25.11], [-9.4, 2.38, 24.85], [-10.2, 4.7, 24.4], [-7.22, 3.43, 23.97], [-8.04, 0.96, 23.53], [-12.27, 3.35, 23.27], [-13.11, 1.03, 22.79], [-10.09, 2.3, 22.37], [-10.92, 4.76, 21.93], [-7.6, 2.35, 21.68], [-8.44, 4.68, 21.27], [-12.98, 3.41, 20.84], [-6.33, 0.95, 20.23], [-10.55, 3.41, 20.0], [-11.34, 1.07, 19.68], [-8.31, 2.39, 19.26], [-9.06, 0.03, 18.8], [-5.31, 2.33, 31.29], [-21.1, 4.7, 30.62], [-3.17, 3.48, 30.15], [-3.87, 1.05, 30.0], [-0.66, 3.43, 29.78], [-1.48, 1.07, 29.08], [-21.13, 2.3, 28.73], [-21.96, 4.77, 28.28], [-3.59, 2.35, 27.98], [-4.41, 4.7, 27.58], [-1.41, 3.44, 27.17], [-2.24, 0.95, 26.68], [-21.58, 3.36, 26.43], [-22.39, 1.05, 25.98], [-4.34, 2.31, 25.56], [-5.15, 4.78, 25.11], [-1.86, 2.38, 24.85], [-2.66, 4.7, 24.4], [-22.3, 3.44, 23.96], [-0.5, 0.97, 23.49], [-4.74, 3.36, 23.26], [-5.57, 1.03, 22.8], [-2.56, 2.31, 22.35], [-3.39, 4.78, 21.94], [-0.06, 2.39, 21.63], [-0.89, 4.72, 21.16], [-5.47, 3.41, 20.82], [-21.37, 1.03, 20.12], [-3.06, 3.43, 20.02], [-3.83, 1.08, 19.69], [-0.98, 2.26, 19.29], [-1.58, 4.66, 18.67], [-20.39, 2.33, 31.29], [-13.56, 4.7, 30.62], [-18.24, 3.48, 30.15], [-18.95, 1.05, 30.0], [-15.74, 3.43, 29.78], [-16.56, 1.07, 29.08], [-13.59, 2.3, 28.73], [-14.43, 4.77, 28.28], [-18.67, 2.35, 27.98], [-19.49, 4.7, 27.58], [-16.49, 3.44, 27.17], [-17.32, 0.95, 26.68], [-14.04, 3.36, 26.43], [-14.85, 1.05, 25.98], [-19.42, 2.31, 25.56], [-20.23, 4.78, 25.11], [-16.94, 2.38, 24.85], [-17.74, 4.7, 24.4], [-14.76, 3.43, 23.97], [-15.58, 0.96, 23.51], [-19.81, 3.36, 23.26], [-20.65, 1.04, 22.76], [-17.64, 2.3, 22.33], [-18.47, 4.77, 21.91], [-15.14, 2.36, 21.66], [-16.0, 4.67, 21.2], [-20.55, 3.45, 20.8], [-13.85, 0.95, 20.23], [-18.14, 3.41, 19.98], [-18.85, 1.05, 19.59], [-15.91, 2.27, 19.26], [-16.59, 4.69, 18.68]], "largest_force_eV_per_A": 0.039}, "notes_on_the_results": {"warnings": ["Bi has few states at its Fermi level, which its faces, strain or doping can therefore move, and it's calculated without spin–orbit coupling. On this k-mesh its slab shows a gap of 0.16 eV, within which that level is unsure, and the standard errors allow half of it.", "The joined cell has rearranged, moving an atom of Bi in Bi by 1.6 Å, and another search could end elsewhere."]}, "run_times": ["structure search with the learned potential PET-MAD and D3 (136 atoms): 207 s on 16 vCPUs (AMD EPYC).", "r²SCAN+rVV10 relaxation of a slab in our DFT code, 5 runs (40 to 136 atoms): 72 to 597 s each on 16 vCPUs (AMD EPYC).", "r²SCAN+rVV10 single point of a slab in our DFT code, 2 runs (136 atoms): 172 to 245 s each on 60 vCPUs (AMD EPYC, Intel Xeon).", "r²SCAN+rVV10 single point of a slab in our DFT code, 3 runs (40 to 96 atoms): 85 to 262 s each on 16 vCPUs (AMD EPYC, Intel Xeon)."]}